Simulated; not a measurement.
{"formula": "CrCoRh2", "space_group": "I4/mmm", "property": "optical response and colour of a metal", "method": {"name": "r²SCAN", "program": "dft", "known_error": "In our tests on 21 metals, its reflectance near 633 nm missed the measured one by 4 percentage points in the median, but by 19 to 28 in copper, TiN and AuAl₂, and in an earlier test by 38 in VN."}, "notes": ["The spectrum is that of independent particles, without local fields or spin–orbit coupling. The free electrons' damping isn't calculated, but taken as 0.1 eV. The transitions between bands are smeared by 0.1 eV, and their lifetimes, which would smooth peaks and dips, are left out.", "A reflectance is a flat surface's at normal incidence, and the colour is that of its mirror reflection in daylight. They and ε are means over polarisations. The film is free-standing and has that mean ε, and the sunlight is AM1.5G. The sphere is far smaller than the wavelength, and a value for a range is a mean over photon energy.", "These are the figures of the magnetic order that is given, and can change much with that order. The plasma energy and colour can be far off if the moments are false.", "The lowest plasmon is taken as the first energy at which ε₁ rises through zero with an ε₂ under 2, or under 5 if that zero is sharp. The strongest peak of energy loss can lie far higher. Over 8 eV ε₁ often grazes zero, so the plasmon can be many eV wide, and another zero could have counted. Its energy hasn't been tested against measurement.", "The remaining notes are on the crystal's structure and ground state.", "r²SCAN puts the magnetic metals Cr, Fe and Co too low in energy beside many of their compounds, so one that has been made can seem unstable, most of all where that element is among its competing phases.", "r²SCAN can give a metal moments that are too large, or that the real one lacks, and can choose the wrong order."], "structure": {"cell": {"a": 3.857, "c": 7.076}, "sites": [["Cr", "2a", 0, 0, 0], ["Co", "2b", 0, 0, 0.5], ["Rh", "4d", 0, 0.5, 0.25]], "relaxed_in": "r²SCAN", "starting_structure": "a calculated one from the Alexandria database"}, "values": {"unscreened_plasma_energy_of_free_electrons_eV": 6.16, "least_unscreened_plasma_energy_over_polarisations_eV": 6.07, "polarisation_of_plasmon_and_onset": "none, as they are those of the mean ε", "lowest_plasmon_eV": 10.0, "interband_onset_eV": null, "reflectance_percent": {"450 nm": 63, "550 nm": 66, "633 nm": 69, "650 nm": 70}, "permittivity_at_633_nm": {"ε1": -13, "ε2": 32}, "interband_ε2": {"0.5 eV": 53, "0.75 eV": 46, "1 eV": 40, "1.25 eV": 45, "1.5 eV": 51, "2 eV": 31, "3 eV": 19, "5 eV": 6.0}, "plasmonic_quality_−ε1/ε2_at_633_nm": 0.39, "colour_CIELAB": {"L*": 85, "a*": 0, "b*": 3, "C*": 3}, "sunlight_absorbed_by_an_opaque_piece_percent": 31, "daylight_through_a_10_nm_film_percent": 14, "width_of_hyperbolic_range_eV": 0.0, "absorption_of_a_small_sphere_in_water_um2_per_um3": {"400 to 700 nm": 10, "700 to 1350 nm": 3.0}, "mean_interband_ε2_from_800_to_2500_nm": 46}, "ground_state": {"method": "r²SCAN", "program": "dft", "energy_above_hull_meV_per_atom": 46, "magnetic_order": "ferrimagnetic"}, "notes_on_the_results": {"notes": ["The free electrons' plasma energy is 6.16 eV (6.1 across c and 6.3 along c). The mean ε₁ first rises through zero at 1.18 eV, but with an ε₂ of 45 that is too damped to count as a plasmon. The lowest zero that is sharp, or has little loss, is the plasmon at 10.00 eV.", "Up to 8 eV, the mean ε₂ of the transitions between bands has a local peak of 51 at 1.4 eV. It is already over 1 at 0.3 eV, the lowest energy that is looked at, so no onset is given. A clear window, in which it stays under 1 just above the plasmon, is looked for only where the plasmon lies under 5 eV.", "At 633 nm, depending on the polarisation, it reflects 68% across c and 70% along c, a contrast of 2 points.", "The absorption of a small sphere of it in water has no strong, clear peak between 0.5 and 5 eV, but rises to 78 μm² per μm³ by 5 eV. The sphere's plasmon needs ε₁ near −3.5 and a small ε₂.", "From 1.32 eV to 1.47 eV, ε₁ is negative for one polarisation and positive for another. But to count as hyperbolic it has to be larger in size than ε₂ in both, and no such range is 0.05 eV wide. Within that stretch it comes nearest at 1.38 eV, where ε is 2.8 + 47i across c and −4.1 + 59i along c."]}, "run_times": {"this_property": ["r²SCAN single point with independent-particle optics (4 atoms, 3,888 k-points, 972-point k-mesh for the optics, 72 bands, k·p interpolation between the k-points, spin-polarised): 1.7 min on 4 vCPUs (AMD EPYC)."]}}